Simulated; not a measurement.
{"formula": "BaGe2O5", "space_group": "Cmce", "property": "point defect", "of": {"defect": "Er on Ba's site"}, "method": {"name": "r²SCAN supercell at one k-point, searched from several starting structures in PBEsol, corrected for its size, and set against HSE06's band edges, with the 4f electrons of Er held in the core, as many as Er³⁺ has", "program": "VASP 6.6.1, with our DFT code for the band edges and the permittivity, and pydefect 0.10.1 for the correction", "known_error": "This sort of defect wasn't checked systematically, but donors' levels deeper than 0.1 eV were 0.4 eV from measured ones on average, and anion vacancies' 0.6 eV; any level at which the 4f shell of Er gains or loses an electron is missing, and so is any charge that needs one; formation energies were 0.5 eV off for Schottky and Frenkel pairs, nearly all in halides, and a like calculation of neutral oxygen vacancies was 0.8 eV off."}, "notes": ["Charges from +1 to −1 were calculated, in a supercell of 96 atoms whose images lie 9.7 Å apart. There, at one mean-value k-point, away from Γ, VASP relaxed nine defect structures with PBEsol, and then, with r²SCAN, the best at each charge that the defect held. A relaxation stops, often at its first step in the second functional, once it is predicted to gain under 4 meV more in the first or 8 meV in the second, and that gain is counted. One that runs out of steps may have up to 50 meV left. The size correction (after Kumagai and Oba) uses a static permittivity of 11.1 to 14.9 by axis.", "Places off the site weren't searched at a charge of +1, and so small an ion may lie lower at one. Only the nearest neighbours are listed, so longer bonds may be left out. HSE06 often makes so wide a gap too narrow, by a few tenths of an eV or, in the widest, by over 2 eV, so levels may lie further from one edge or both than is given, and one just inside the true gap may be missed. The edges' error also passes into the formation energies of charged states, and of those with a shallow or localised carrier.", "The remaining notes are on the crystal's structure and ground state.", "The measured crystal that matches it was made under high pressure, and may be only metastable at normal pressure.", "The gap in r²SCAN is typically 20 to 30% too narrow, by our tests."], "caution": "Some of these results are doubtful; see the notes after them.", "structure": {"cell": {"a": 5.546, "b": 9.874, "c": 14.359}, "sites": [["Ba", "8f", 0, 0.1629, 0.0806], ["Ge", "8f", 0, -0.0041, 0.359], ["Ge", "8f", 0, 0.1721, 0.8176], ["O", "8e", 0.25, 0.2536, 0.25], ["O", "8f", 0, -0.0055, 0.2386], ["O", "8f", 0, 0.1676, 0.3989], ["O", "16g", 0.2437, 0.0903, 0.9063]], "relaxed_in": "r²SCAN", "starting_structure": "a measured one from the Crystallography Open Database"}, "values": {"host_band_gap_eV": 3.91, "stable_charges": [1, 0], "further_charges_may_be_stable": true, "transition_levels": [{"charges": "+1/0", "above_valence_band_eV": null, "below_conduction_band_eV": null}], "formation_energy_with_fermi_level_at_valence_band_top_eV": {"+1": -1.27, "0": null, "-1": 6.68}, "formation_energy_with_fermi_level_in_mid_gap_eV": 0.68, "growth_for_these_energies": {"favours_the_defect": "most", "chemical_potentials_from_elements_at_0_K_eV": {"Er": -6.13, "Ba": -4.08}, "in_equilibrium_with": ["the phases into which the crystal would decompose, in its place", "elemental Ge", "solid BaGe₄O₉ from the Materials Project", "solid Er₂Ge₂O₇ (structure by analogy)"]}, "unpaired_electrons_outside_4f_shells": {"+1": 0, "0": 1}}, "ground_state": {"method": "r²SCAN", "program": "our DFT code", "energy_above_hull_meV_per_atom": 29, "magnetic_order": "none"}, "notes_on_the_results": {"notes": ["Aligned by the mean electrostatic potential, HSE06's valence-band top lies 0.86 eV below r²SCAN's, and its conduction-band bottom 0.31 eV above r²SCAN's, whose gap is 2.74 eV with the supercell's settings. Unless it is said below, a deep level stays put while those edges move, so its depth changes by that edge's shift.", "It isn't known whether the defect can turn negative.", "At a charge of +1, it has 9 O at 2.25 to 2.85 Å and 3 Ge at 3.22 to 3.27 Å, where Ba had 12 O at 2.79 to 3.10 Å and 3 Ge at 3.34 to 3.40 Å (of which 3 O are now 3.56 to 3.68 Å away), and lies 0.7 Å off the site. At a charge of 0 the defect has the localised electron. 33% of its orbital is on one Ge, with 34% in all on two O nearby. The Ge's 4 bonds to O, of 1.75 to 1.81 Å, lengthen by between 0.06 and 0.23 Å. Another bond of 2.02 Å, between one Ge and one O, shortens by 0.16 Å.", "At a charge of −1 it or the atoms near it can rearrange, but the best such structure that was found misses being stable by 0.17 eV where it comes nearest: it has 7 O at 2.27 to 2.39 Å and 3 Ge at 3.13 to 3.31 Å, where Ba had 12 O at 2.79 to 3.10 Å and 3 Ge at 3.34 to 3.40 Å (of which 5 O are now 3.09 to 3.80 Å away), and lies 0.8 Å off the site, and 3 O atoms have moved 0.6 to 0.8 Å towards the defect's site.", "These energies put the crystal 29 meV per atom above its competing phases of other formulas, which is within the functional's error, so it is taken as level with them, which narrows the chemical potentials' range or fixes them.", "The 4f electrons of Er are held in the core, so any band edge, level or trapping that they would bring is left out. At a charge of −1 the extra electrons spread widely from each of the search's usual starting structures that settled in PBEsol, whose conduction band lies too low. So four distorted starting structures were relaxed again at a k-point where that band lies 0.78 eV higher. The lowest structure that kept those electrons localised was relaxed in r²SCAN at the usual k-point, and kept them there too.", "These further numbers aren't settled. The distortion that traps the electron costs 1.85 eV, so that its light would peak at 2.03 eV.", "At a charge of 0 the electron is loosely trapped. In our tests such ones came out up to 1.1 eV deeper than in HSE06, so that charge's energy and levels aren't settled.", "These numbers aren't settled, and are only for information. With the Fermi level at the valence-band top, the formation energy came out at 2.60 eV at a charge of 0. A localised carrier's energy is from an orbital of the distorted cell without it, and moves with its band edge from r²SCAN to HSE06. Counted from the valence-band top, the runs put the level (+1/0) at 3.88 eV.", "O₂ is taken as no richer than at 1000 K and 1 bar, and all else is at 0 K. With the Fermi level less than 1.27 eV above the valence-band top its energy is below zero, so it would form until it had pushed the Fermi level back."]}, "run_times": {"this_property": ["Our DFT code, r²SCAN single point (32 atoms, 32 k-points): 18 s on 4 vCPUs (AMD EPYC).", "Our DFT code, HSE06 single point (32 atoms, 32 k-points): 2.7 min on 16 vCPUs (AMD EPYC).", "Our DFT code, r²SCAN single point with band energies (32 atoms, 54 k-points, bands at 4 k-points): 33 s on 4 vCPUs (AMD EPYC).", "Our DFT code, r²SCAN DFPT Γ-point phonons, permittivity and Born charges with their ground state (32 atoms, 50 k-points, further k-points of its own for the field's response): 3.4 min on 16 vCPUs (AMD EPYC).", "pydefect, finite-size charge corrections, 16 runs: 2 to 5 s each on 4 vCPUs (AMD EPYC), summing to 46 s.", "Its runs, timed or not, include those on the perfect crystal, and any on an element, but not those behind its hull of competing phases."]}}